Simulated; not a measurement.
{"formula": "Na2MgNpS4", "space_group": "P2/m", "property": "refractive index and optical absorption", "method": {"name": "r²SCAN by independent particles, moved to HSE06's gap, without excitons, local fields, phonons or spin–orbit coupling", "program": "dft", "known_error": "We have no test on magnets, and in our tests on 54 other crystals with direct gaps over 1.2 eV, it missed the refractive index measured below the gap by 3% on average."}, "notes": ["In a magnet one shift for all transitions is crude, and those within an ion's own shell, which colour many such crystals, are missing. With Np, spin–orbit coupling could lower the edge by anything from almost nothing to about 1.2 eV, and no value from this spectrum is corrected for that. If p, d or f levels of Np form a band edge, spin–orbit coupling mixes them, which can brighten a weak or forbidden transition, though not one that parity forbids. r²SCAN misplaces the f levels of Np, so the transitions from or to them are unreliable.", "Spin–orbit coupling, which is left out, splits a partly filled f shell, and may change the gap and this spectrum markedly.", "The onsets share the error of HSE06's gap. We have no test on such magnets, and in our tests on four magnetic dioxides of actinides HSE06 missed the measured gap by 0.3 eV on average.", "The remaining notes are on the crystal's structure and ground state.", "A partly filled 5f shell has several states in r²SCAN, and a calculation can end in one that is up to 0.1 eV per atom above the lowest, with another gap and another ranking of the magnetic orders.", "The ground state's moments on neptunium are the spins alone, without the orbital moments that spin–orbit coupling brings. The real moments on neptunium, and their order, may be quite different, or they may vanish.", "r²SCAN puts the filled 5f levels of neptunium too high and the empty ones too low, so the real gap may be much wider than r²SCAN's.", "With spin–orbit coupling a gap in r²SCAN is usually too narrow, so it needn't be nearer the real one than the gap without.", "r²SCAN can choose the wrong magnetic order, or give one to a crystal that really has none."], "values": {"refractive_index_at_long_wavelengths": 2.2, "electronic_permittivity": 4.86, "refractive_index_at_589_nm": 2.31, "refractive_index_at_589_nm_by_polarisation": {"at 35° from c": 2.19, "along b": 2.34, "at 17° from a": 2.4}, "birefringence_at_long_wavelengths": 0.167, "birefringence_at_589_nm": 0.207, "abbe_number": null, "onset_of_direct_absorption_at_1_per_μm_eV": 2.88, "onset_above_band_gap_eV": 0.18, "onset_of_direct_absorption_at_10_per_μm_eV": 3.63, "direct_absorption_at_589_nm_per_μm": 0, "efficiency_of_an_ideal_solar_cell_0.5_μm_thick_by_direct_absorption_percent": 4.9}, "structure": {"cell": {"a": 6.638, "b": 3.944, "c": 6.967, "beta": 108.55}, "sites": [["Na", "1a", 0, 0, 0], ["Na", "1e", 0.5, 0.5, 0], ["Mg", "1f", 0, 0.5, 0.5], ["Np", "1g", 0.5, 0, 0.5], ["S", "2m", 0.2375, 0, 0.7184], ["S", "2n", 0.2532, 0.5, 0.2722]], "relaxed_in": "r²SCAN", "starting_structure": "a calculated one from the Alexandria database"}, "ground_state": {"method": "r²SCAN", "program": "dft", "energy_above_hull_meV_per_atom": 20, "magnetic_order": "antiferromagnetic"}, "notes_on_the_results": {"notes": ["Every transition is moved up by 1.28 eV, which makes the least direct gap 2.72 eV, as in HSE06. The band gap in HSE06 is 2.70 eV, and without phonons nothing is absorbed between the two.", "The transition across r²SCAN's least direct gap is forbidden or nearly so: its Kane energy 2|p|²/m is under 0.01 eV. The first transition at that point whose mean Kane energy is 1 eV or more lies 2.66 eV higher.", "The polarisations' onsets lie close together: their spread, from where one reaches 1 per μm to where all do, is 0.06 eV.", "Up to 10 eV, the mean ε₂, smoothed by 0.1 eV, has 5 peaks, of which the lowest in energy and the most prominent are 0.33 at 3.1 eV, 4.9 at 5.4 eV, 4.4 at 6.3 eV and 7.2 at 9.1 eV.", "The mean index rises by 0.0949 from 656 to 486 nm, for an Abbe number of 13.8, which doesn't count, since the crystal absorbs at or near those wavelengths.", "Sunlight (AM1.5G) offers 4.0 mA/cm² above the band gap of 2.70 eV, of which a film 500 nm thick on a mirror, with no reflection at its front, absorbs 2.2. With only the radiative loss of a perfect absorber with that gap, a film's efficiency would be 4.9%."]}, "run_times": {"this_property": ["HSE06 single point with band energies, 2 runs (16 atoms, 30 k-points, bands at 5 k-points, spin-polarised): 3.4 to 4.5 min each on 16 vCPUs (AMD EPYC).", "PBEsol+U single point, 3 runs (16 atoms, 9 k-points, spin-polarised): 8 to 59 s each on 4 vCPUs (Intel Xeon), summing to 85 s.", "PBEsol+U search for the lowest filling of the orbitals (16 atoms, 9 k-points, spin-polarised, light settings): 87 s on 4 vCPUs (Intel Xeon).", "r²SCAN single point with independent-particle optics, 2 runs (16 atoms, 135 k-points, spin-polarised): 89 s (1 k-point for the optics, 48 empty bands) and 13 min (90 empty bands, k·p interpolation between the k-points) on 16 vCPUs (Intel Xeon).", "Together these used 6.1 vCPU-hours."]}}